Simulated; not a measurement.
{"formula": "Co13Ir2", "space_group": "P-1", "property": "Bader charges", "method": {"name": "r²SCAN, with Bader's analysis of the density", "program": "our DFT code", "known_error": "In our tests on over 100 crystals, our DFT code's and VASP's mean charges of an element differed by 0.01 e in the median, and by about 0.3 e at most, in perchlorates, where our DFT code's match a calculation with all the electrons."}, "notes": ["Sites are numbered by element in the order of the structure's list, and are given only where an element's atoms differ by 0.05 e or more.", "A Bader charge is not an oxidation state: in a salt it's usually smaller, and in an alloy it also counts how the atoms share the space.", "Our own script averages the atoms' charges, and gives any maximum of the density on a bond between two like atoms of a non-metal or metalloid to those atoms.", "Electrons between the atoms, as in an electride, count as an atom's unless the density has a maximum there.", "The values leave out spin–orbit coupling.", "The remaining notes are on the crystal's structure and ground state.", "r²SCAN puts the magnetic metals Cr, Fe and Co too low in energy beside many of their compounds, so one that has been made can seem unstable, most of all where that element is among its competing phases.", "The magnetic orders were compared without spin–orbit coupling, which is strong on Ir, and can change which is lowest.", "r²SCAN can give a metal moments that are too large, or that the real one lacks, and can choose the wrong order."], "structure": {"cell": {"a": 4.383, "b": 5.679, "c": 7.57, "alpha": 72.52, "beta": 73.49, "gamma": 82.7}, "sites": [["Co", "1a", 0, 0, 0], ["Co", "2i", 0.0691, 0.3967, 0.7422], ["Co", "2i", 0.2016, 0.2054, 0.1926], ["Co", "2i", 0.2675, 0.6003, 0.9352], ["Co", "2i", 0.3328, 0.9974, 0.6749], ["Co", "2i", 0.4054, 0.4002, 0.3922], ["Co", "2i", 0.4683, 0.8003, 0.1278], ["Ir", "2i", 0.1371, 0.7946, 0.4647]], "relaxed_in": "r²SCAN", "starting_structure": "a calculated one from the Alexandria database"}, "values": {"mean_charges_e": {"Co": 0.12, "Ir": -0.76}, "charges_of_unlike_sites_e": {"Co1": 0.02, "Co2": 0.14, "Co3": 0.12, "Co4": 0.01, "Co5": 0.2, "Co6": 0.21, "Co7": 0.07}, "mean_basin_volumes_Å3": {"Co": 10.7, "Ir": 16.5}}, "ground_state": {"method": "r²SCAN", "program": "our DFT code", "energy_above_hull_meV_per_atom": 21, "magnetic_order": "ferromagnetic"}, "run_times": {"this_property": ["Our DFT code, r²SCAN single point with Bader charges (15 atoms, 576 k-points, spin-polarised): 3.7 min on 16 vCPUs (AMD EPYC)."]}}